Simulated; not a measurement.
{"material": "amorphous Ga₀.₉Ta₀.₁O₁.₆ on GaN", "family": "amorphous insulators on GaN and silicon carbide", "design": {"channel": "GaN", "host": "Ga", "guest": "Ta", "share": 0.1, "nitrogen": 0}, "what": "band alignment of amorphous Ga₀.₉Ta₀.₁O₁.₆ on GaN(0001)", "method": "The line-up is the mean of 10 stacks in r²SCAN, and the insulator's edges are the median of 6 vibrating cells in dielectric-dependent PBE0. All were quenched with the learned potential PET-MAD. The channel's edges are HSE06's, with spin–orbit coupling. The code is our DFT code, but for the channel's lattice and spin–orbit shift and the permittivity, which are VASP's. The interfaces are abrupt, with no interlayer. A stack has a gap if r²SCAN gives it over 0.3 eV at its one k-point. The others are averaged in, and the barriers are unsound if they are the majority. The optical permittivity is from r²SCAN in VASP.", "check_against_measurements": {"summary": "Barriers for holes were compared with 18 photoemission values from three groups, mostly of simple oxides on GaN. A change of insulator within one group's values was 0.63 eV off, against 1.03 eV for predicting no change, but among the metal oxides alone it was hardly better than predicting no change. Barriers for electrons failed the same check (1.6 eV off, no better than no change), and oxynitrides, the interface's own dipole and the other properties are unchecked.", "properties": {"barrier for holes": {"bar": "missed, with an error in a change of 0.63 eV, where 0.5 was allowed and predicting no change gives 1.03", "least_change_taken_as_resolved": "0.65 eV"}}, "failed": {"barrier for electrons": "an error in a change of 1.63 eV, against a bar of 0.50 and 1.60 for predicting no change"}}, "known_limit": "Against 12 measured cases on GaN and SiC, ten of this method's conduction edges were within about 0.8 eV, as often high as low. MgO's was about 3 eV too low, and that of an oxide of Al and Ti 1.5 eV too high. So a change in the barrier for electrons between insulators was no better than predicting none.", "caveats": ["By our own rule, a cell is partly crystallised if its cations' strongest Bragg peak is over half a perfect crystal's. Glassy ones have 0.15 to 0.4 of it, and some lie between.", "The hybrid's gaps of these glasses can miss those of real films by about 2 eV either way. Silica's is 9.9 eV against a measured 8.9 (Afanas'ev and Stesmans, 2000), and MgO's barriers on GaN are 2.3 eV for holes and 0.1 for electrons, against a measured 1.2 and 2.8 (Supardan and colleagues, 2019)."], "against_photoemission": "This very pair wasn't compared. In the check's Ga₂O₃ on GaN, the insulator's conduction edge over the channel's valence edge is 0.38 eV below one group's measured value, and the barrier for holes is within 0.1 eV of one group's measured value. This design may miss by another amount.", "percent_of_stacks_with_a_gap": 100.0, "channel_gap_ev": 3.154, "values": {"electron_barrier_ev": 0.451, "hole_barrier_ev": 1.393, "insulator_gap_ev": 4.999, "density_g_cm3": 5.437, "optical_permittivity": 3.499}, "standard_errors_of_sampling": {"electron_barrier_ev": 0.078, "hole_barrier_ev": 0.096, "insulator_gap_ev": 0.067, "density_g_cm3": 0.039, "optical_permittivity": 0.024}, "partly_crystallised_but_counted_with_the_rest": {"stacks": "0 of 10", "cells_of_the_glass": "0 of 6"}, "definitions": "The barrier for holes is the channel's valence edge less the insulator's, and that for electrons is the insulator's conduction edge less the channel's. By our own rule, the glass's valence edge passes over one filled level for every 20 anions, which in oxides usually puts it 0.2 to 0.7 eV under the highest, and with nitrogen can put it further. Its conduction edge passes over up to as many empty levels that are spread over fewer than ten atoms.", "run_times": ["r²SCAN and HSE06 on the channel's crystal in our DFT code (4 atoms): 11 s on 16 vCPUs (Intel Xeon).", "melt, quench and vibrations of the glass with PET-MAD, 6 runs (120 atoms): 2,611 to 5,065 s each on 4 vCPUs (AMD EPYC).", "r²SCAN relaxation of the glass in our DFT code, 6 runs (120 atoms): 136 to 478 s each on 16 vCPUs (AMD EPYC, Intel Xeon).", "levels of the glass in our DFT code, once with HSE06 and twice with dielectric-dependent PBE0, 6 runs (120 atoms): 366 to 683 s each on 16 vCPUs (AMD EPYC).", "melt and quench of the insulator on the channel with PET-MAD, 10 runs (302 atoms): 941 to 3,780 s each on 16 vCPUs (AMD EPYC, Intel Xeon).", "r²SCAN relaxation of the stack in our DFT code, 10 runs (392 atoms): 426 to 1,623 s each on 16 vCPUs (AMD EPYC, Intel Xeon)."]}